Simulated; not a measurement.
{"formula": "WMo2Fe", "space_group": "Cmmm", "property": "Bader charges", "method": {"name": "r²SCAN, with Bader's analysis of the density", "program": "our DFT code", "known_error": "In our tests on over 100 crystals, our DFT code's and VASP's mean charges of an element differed by 0.01 e in the median, and by about 0.3 e at most, in perchlorates, where our DFT code's match a calculation with all the electrons."}, "notes": ["A Bader charge is not an oxidation state: in a salt it's usually smaller, and in an alloy it also counts how the atoms share the space.", "Our own script averages the atoms' charges, and gives any maximum of the density on a bond between two like atoms of a non-metal or metalloid to those atoms.", "Electrons between the atoms, as in an electride, count as an atom's unless the density has a maximum there.", "The values leave out spin–orbit coupling.", "The remaining notes are on the crystal's structure and ground state.", "r²SCAN puts the magnetic metals Cr, Fe and Co too low in energy beside many of their compounds, so one that has been made can seem unstable, most of all where that element is among its competing phases.", "r²SCAN can give a metal moments that are too large, or that the real one lacks, and can choose the wrong order."], "values": {"mean_charges_e": {"W": -0.08, "Mo": 0.08, "Fe": -0.08}, "mean_basin_volumes_Å3": {"W": 16.0, "Mo": 15.3, "Fe": 12.8}}, "structure": {"cell": {"a": 3.152, "b": 4.341, "c": 8.679}, "sites": [["W", "2a", 0, 0, 0], ["Mo", "4l", 0, 0.5, 0.2597], ["Fe", "2d", 0, 0, 0.5]], "relaxed_in": "r²SCAN", "starting_structure": "a calculated one from the Alexandria database"}, "ground_state": {"method": "r²SCAN", "program": "our DFT code", "energy_above_hull_meV_per_atom": 91, "magnetic_order": "antiferromagnetic"}, "run_times": {"this_property": ["Our DFT code, r²SCAN single point with Bader charges (8 atoms, 972 k-points, spin-polarised): 23 s on 16 vCPUs (AMD EPYC)."]}}